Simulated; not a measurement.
{"formula": "RbCaRu2O8", "space_group": "P-3m1", "property": "band gap", "method": {"name": "HSE06, without phonons or spin–orbit coupling", "program": "dft", "known_error": "In our tests HSE06 and r²SCAN disagreed on which magnets are half-metals, as on Co₂MnSi and Co₂FeSi, and we have no test of one spin's gap against measurement."}, "notes": ["HSE06 exaggerates a metal's splitting of the spins, and can make a half-metal of one that really has no such gap, or no moments.", "The calculation keeps the crystal's symmetry, so it could miss a gap that needs orbitals or charges to order, or atoms to pair.", "Spin–orbit coupling, which is left out, can open a gap in a partly filled 4d or 5d shell.", "An atomic sphere holds only a third to three quarters of a 4d or 5d ion's spin.", "The remaining notes are on the crystal's structure and ground state.", "Without a U, r²SCAN can turn an insulating oxide or halide with moments into a metal.", "r²SCAN can give a metal moments that are too large, or that the real one lacks, and can choose the wrong order."], "caution": "The crystal's structure or ground state is in some doubt; see the notes after the results.", "structure": {"cell": {"a": 5.903, "c": 7.844}, "sites": [["Rb", "1a", 0, 0, 0], ["Ca", "1b", 0, 0, 0.5], ["Ru", "2d", "1/3", "2/3", 0.2354], ["O", "2d", "1/3", "2/3", 0.0157], ["O", "6i", 0.1721, 0.8279, 0.3097]], "relaxed_in": "r²SCAN", "starting_structure": "a calculated one from the Alexandria database"}, "values": {"band_gap_eV": 0.0, "gap_of_one_spin_eV": 3.99, "sizes_of_the_largest_moments_within_atomic_spheres_μB": {"Ru": 0.61, "O": 0.16}}, "ground_state": {"method": "r²SCAN", "program": "dft", "energy_above_hull_meV_per_atom": 66, "band_gap_eV": 0.0, "magnetic_order": "ferromagnetic", "kind_of_order_is_decided_in_this_method": false}, "notes_on_the_results": {"notes": ["It is a half-metal in HSE06: the minority spin has a gap of 3.99 eV, with the Fermi level about 2.2 eV above the gap's lower edge.", "In r²SCAN it is a half-metal too.", "The remaining notes are on the crystal's structure and ground state.", "The magnetic order is undecided, since the lowest states are too close to rank with confidence.", "The ground state's Fermi level lies about 0.1 eV below a gap of about 0.7 eV, with 1 hole between them for every 12 atoms.", "The ground state leaves out spin–orbit coupling, which is strong on Ru, and can change or remove the moments, and with them the order and any gap."]}, "run_times": {"this_property": ["HSE06 single point with band energies (12 atoms, 100 k-points, bands at 6 k-points, spin-polarised): 63 s on 16 vCPUs (Intel Xeon).", "HSE06 single point with band energies (12 atoms, 100 k-points, bands at 6 k-points, spin-polarised): 55 s on 32 vCPUs (Intel Xeon).", "PBEsol+U single point, 4 runs (12 atoms, 18 k-points, spin-polarised): 4 to 18 s each on 4 vCPUs (Intel Xeon), summing to 37 s.", "PBEsol+U search for the lowest filling of the orbitals (12 atoms, 18 k-points, spin-polarised, light settings): 1.8 min on 4 vCPUs (Intel Xeon).", "Together these used 56 vCPU-minutes."]}}